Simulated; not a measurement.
{"formula": "Cu2Ag5Au4", "space_group": "P2/m", "property": "plasma frequency and Fermi velocity", "method": {"name": "r²SCAN", "program": "The DFT code and BoltzTraP2 26.3.1", "known_error": "In our tests on 28 metals, its plasma frequencies missed the measured ones by 13% in the median and were mostly too high, most of all in the magnets Fe and FeSn, at 1.7 and 2.6 times the measured."}, "notes": ["BoltzTraP2 interpolated the bands from 6143 irreducible k-points. The sums over the Fermi surface are at 300 K, without spin–orbit coupling. The plasma frequency is Drude's, unscreened. All electrons are taken to have one mean free path λ, which isn't calculated. Correlations that make electrons heavier are left out."], "structure": {"cell": {"a": 7.252, "b": 2.86, "c": 8.9, "beta": 94.52}, "sites": [["Cu", "2m", 0.4274, 0, 0.369], ["Ag", "1a", 0, 0, 0], ["Ag", "2m", 0.0482, 0, 0.3253], ["Ag", "2m", 0.3357, 0, 0.8559], ["Au", "2n", 0.2613, 0.5, 0.5738], ["Au", "2n", 0.3058, 0.5, 0.1348]], "relaxed_in": "r²SCAN", "starting_structure": "a calculated one from the Alexandria database"}, "values": {"plasma_frequency_eV": 6.56, "rms_fermi_velocity_1e5_m_per_s": 10.2, "resistivity_times_mean_free_path_1e-16_ohm_m2": 12.3, "lowest_plasma_frequency_eV": 5.94, "highest_plasma_frequency_eV": 7.45, "resistivity_times_mean_free_path_along_best_axis_1e-16_ohm_m2": 8.96, "resistivity_times_mean_free_path_along_worst_axis_1e-16_ohm_m2": 15.5}, "ground_state": {"method": "r²SCAN", "program": "dft", "energy_above_hull_meV_per_atom": 37, "magnetic_order": "none"}, "notes_on_the_results": {"notes": ["The plasma frequency is 7.45 eV along b, 6.19 normal to the ab plane and 5.94 along a, with a root mean square of 6.56. On their own k-mesh, these sums have 0.26 states per eV and atom at the Fermi level.", "The resistivity times λ is 8.96 × 10⁻¹⁶ Ω m² along b, 14.7 normal to the ab plane and 15.5 along a, with a harmonic mean of 12.3."]}, "run_times": {"this_property": ["r²SCAN single point with band energies, 20 runs (11 atoms, 264 k-points): from 17 s (bands at 116 k-points) to 36 s (bands at 682 k-points) on 16 vCPUs (AMD EPYC), summing to 8.5 min.", "BoltzTraP2, band interpolation and Boltzmann transport, 4 runs (11 atoms, 9 bands): from 13 s (116 irreducible k-points) to 29 s (2,184 irreducible k-points) on 4 vCPUs (AMD EPYC), summing to 71 s.", "BoltzTraP2, band interpolation and Boltzmann transport (11 atoms, 9 bands, 6,143 irreducible k-points): 1.8 min on 32 vCPUs (Intel Xeon).", "Together these used 3.3 vCPU-hours."]}}